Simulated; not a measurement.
{"formula": "YScO3", "space_group": "P6_3/mmc", "property": "point defect", "of": {"defect": "O vacancy", "site": ["O", "4f", "1/3", "2/3", 0.0825]}, "method": {"name": "r²SCAN supercell at one k-point, searched from several starting structures in PBEsol, corrected for its size, and set against HSE06's band edges", "program": "VASP 6.6.1, with our DFT code for the band edges and the permittivity, and pydefect 0.10.1 for the correction", "known_error": "Seven anion vacancies' levels were 0.6 eV from measured ones on average; formation energies were 0.5 eV off for Schottky and Frenkel pairs, nearly all in halides, and a like calculation of neutral oxygen vacancies was 0.8 eV off."}, "notes": ["The remaining notes are on the crystal's structure and ground state.", "The gap in r²SCAN is typically 20 to 30% too narrow, by our tests."], "caution": "Some of these results are doubtful; see the notes after them.", "values": {"stable_charges": null, "transition_levels": null, "formation_energy_with_fermi_level_at_valence_band_top_eV": null, "formation_energy_with_fermi_level_in_mid_gap_eV": null}, "structure": {"cell": {"a": 3.566, "c": 12.27}, "sites": [["Y", "2a", 0, 0, 0], ["Sc", "2c", "1/3", "2/3", 0.25], ["O", "2b", 0, 0, 0.25], ["O", "4f", "1/3", "2/3", 0.0825]], "relaxed_in": "r²SCAN", "starting_structure": "a calculated one from the Materials Project"}, "ground_state": {"method": "r²SCAN", "program": "our DFT code", "energy_above_hull_meV_per_atom": 37, "magnetic_order": "none"}, "notes_on_the_results": {"notes": ["Charges from +2 to 0 were calculated, in a supercell of 90 atoms whose images lie 10.7 Å apart. There, at one mean-value k-point, away from Γ, VASP relaxed seven defect structures with PBEsol, and then, with r²SCAN, the best at each charge that the defect held. A relaxation stops, often at its first step in the second functional, once it is predicted to gain under 4 meV more in the first or 8 meV in the second, and that gain is counted. One that runs out of steps may have up to 50 meV left. The size correction (after Kumagai and Oba) uses a static permittivity of 13 to 34 by axis. Of two sites it is on the one that is lowest at a charge of +2, by 1.45 eV in PBEsol. Its other charges were started only there, and on another site its levels may differ.", "The band edges are HSE06's, by our DFT code, 4.9 eV apart. Aligned by the mean electrostatic potential, HSE06's valence-band top lies 0.70 eV below r²SCAN's, and its conduction-band bottom 0.49 eV above r²SCAN's, whose gap is 3.72 eV with the supercell's settings. Unless it is said below, a deep level stays put while those edges move, so its depth changes by that edge's shift.", "The defect's levels aren't settled, since the perfect crystal itself gains by the distortion that the defect sets off.", "What follows is what came out all the same, and none of it is settled. Started from the distortion around one of the defect's states, the perfect supercell falls by 1.04 eV in PBEsol, and each state's energy may hold a gain of that kind. As the Fermi level rises through the gap, the defect's charge goes from +2 to +1, then 0. (+2/+1) lies 3.31 eV above the valence-band top and 1.61 eV below the conduction-band bottom. (+1/0) lies 4.26 eV above the valence-band top and 0.65 eV below the conduction-band bottom.", "At a charge of +2, its nearest Sc (at first 2.06 Å away) moves about 0.3 Å outwards, and its 3 nearest Y (at first 2.29 Å away) move by 0.1 to 0.3 Å outwards. At a charge of +1, with one unpaired electron and 70% of the atoms' spin on one Sc and three Y, its nearest Sc (at first 2.06 Å away) moves about 0.15 Å outwards, and its 3 nearest Y (at first 2.29 Å away) move by up to 0.2 Å outwards. At a charge of 0, its nearest Sc (at first 2.06 Å away) moves about 0.05 Å outwards, and its 3 nearest Y (at first 2.29 Å away) move by up to 0.1 Å outwards and 0.1 Å inwards.", "Formation energy, not settled: −3.14 eV with the Fermi level in mid-gap (−8.05 eV at the valence-band top and −0.49 eV at the conduction-band bottom), under the conditions of growth that favour the defect most, with a chemical potential, counted from the element at 0 K, of −6.43 eV for O, in equilibrium with elemental Sc and solid Sc₂O₃ from the Materials Project. Under the conditions that favour it least, it costs 5.33 eV more. Where the energy is below zero, the defect would form until it had moved the Fermi level. These energies put the crystal 37 meV per atom above its competing phases of other formulas, so it is taken as level with them, which narrows the chemical potentials' range or fixes them.", "At a charge of +1 the defect can capture a hole from the valence-band top, which frees 3.31 eV. Its luminescence isn't settled, since its levels aren't, so these numbers are only for information. The atoms then move, by 5.4 amu^½ Å in mass-weighted distance, and give 1.15 eV to phonons, so the emission peaks at 2.16 eV. Of that relaxation, 0.33 eV is the correction for the cell's size, mostly for the ions' polarisation beyond it. The motion and its forces are only those within the cell. By the forces that set off that motion, the phonons' mean energy is 51 meV, and so the Huang–Rhys factor is 23. That makes the band 0.57 eV wide at half its height in the cold, and 0.65 eV at 300 K. The two states' parabolas cross 1.0 eV up, which is the classical barrier to capture without light. Any error in HSE06's gap passes into these energies.", "No run was made at a negative charge, since the search stops where PBEsol shows no level of the defect's own for more electrons, so such a state isn't ruled out.", "The remaining notes are on the crystal's structure and ground state.", "Another structure of this formula, one from the Materials Project in space group Pnma, lies 21 meV per atom below the crystal."]}, "run_times": {"this_property": ["Our DFT code, r²SCAN single point (10 atoms, 98 k-points): 6 s on 4 vCPUs (AMD EPYC).", "Our DFT code, HSE06 single point with band energies (10 atoms, 54 k-points, bands at 1 k-point): 16 s on 16 vCPUs (AMD EPYC).", "Our DFT code, r²SCAN single point with band energies (10 atoms, 192 k-points, bands at 4 k-points): 6 s on 4 vCPUs (AMD EPYC).", "Our DFT code, r²SCAN DFPT Γ-point phonons, permittivity and Born charges with their ground state (10 atoms, 98 k-points, further k-points of its own for the field's response): 20 s on 16 vCPUs (AMD EPYC).", "pydefect, finite-size charge corrections, 9 runs: 2 to 4 s each on 4 vCPUs (AMD EPYC), summing to 32 s.", "Its runs, timed or not, include those on the perfect crystal, and any on an element, but not those behind its hull of competing phases."]}}